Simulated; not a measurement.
{"formula": "Ba2SrCu3O6", "space_group": "P4/mmm", "property": "magnetic ground state among collinear orders", "method": {"name": "r²SCAN", "program": "dft", "known_error": "On oxides and halides that come out as metals without a U in our tests, it told rightly whether a magnet has a net moment or is an antiferromagnet in 25 of 44, and gave moments to 32 of 38 that have no magnetic order. Its competing phases and elements may have used any of our builds. Put on one zero, their energies agreed within 0.13 meV per atom in nine of ten, but about one magnetic run in fifty ended in another state."}, "notes": ["The moments are spins alone, and a site's is that within a sphere whose radius is about 0.4 of its atom's shortest bond.", "A label such as Cu1 counts that element's sites, in the structure's order.", "Without a U, r²SCAN can turn an insulating oxide or halide with moments into a metal.", "r²SCAN can give a metal moments that are too large, or that the real one lacks, and can choose the wrong order."], "caution": "Some of these results are doubtful; see the notes after them.", "structure": {"cell": {"a": 3.859, "c": 12.359}, "sites": [["Ba", "2g", 0, 0, 0.3005], ["Sr", "1a", 0, 0, 0], ["Cu", "1d", 0.5, 0.5, 0.5], ["Cu", "2h", 0.5, 0.5, 0.1422], ["O", "2h", 0.5, 0.5, 0.3581], ["O", "4i", 0, 0.5, 0.139]], "relaxed_in": "r²SCAN", "starting_structure": "a calculated one, made by putting other elements into a structure from the Materials Project or the Crystallography Open Database and relaxing it with the learned potential PET-OMat"}, "values": {"magnetic_order": "antiferromagnetic", "kind_of_order_is_decided_in_this_method": true, "net_moment_μB_per_formula_unit": 0.0, "site_moments_μB": {"Cu1": [0.25, -0.25], "Cu2": [0.29, -0.29], "O1": [0.14, -0.14]}, "list_of_orders": [{"order": "the ground state's order (spins opposed in all of the Cu2–Cu2 pairs at 3.54 Å, all of the Cu1–Cu1 pairs at 3.85 Å, all of the Cu2–Cu2 pairs at 3.85 Å and none of the Cu1–Cu2 pairs at 4.41 Å)", "energy_meV_per_magnetic_atom": -7.5}, {"order": "spins opposed in all of the Cu2–Cu2 pairs at 3.54 Å, all of the Cu1–Cu1 pairs at 3.85 Å, all of the Cu2–Cu2 pairs at 3.85 Å and all of the Cu1–Cu2 pairs at 4.41 Å", "energy_meV_per_magnetic_atom": -6.3}, {"order": "spins opposed in none of the Cu2–Cu2 pairs at 3.54 Å, all of the Cu1–Cu1 pairs at 3.85 Å, all of the Cu2–Cu2 pairs at 3.85 Å and none of the Cu1–Cu2 pairs at 4.41 Å", "energy_meV_per_magnetic_atom": -5.8}, {"order": "parallel spins (0.2 μB on only 1/3 of the Cu)", "energy_meV_per_magnetic_atom": 0}]}, "ground_state": {"method": "r²SCAN", "program": "dft", "energy_above_hull_meV_per_atom": 33}, "notes_on_the_results": {"notes": ["By their coarse meshes of k-points, the list's energies can be several meV off.", "Spins are opposed in all of the Cu2–Cu2 pairs at 3.51 Å and in all of the Cu1–Cu1 pairs at 3.86 Å. The pairs that O bridges at over 140° are Cu–O–Cu at 3.86 Å (178°), all opposed.", "This is the lowest state found from 18 collinear starts. The list's distances and energies, per Cu, are from rougher runs with fewer k-points, on the structure relaxed from parallel spins. With the two compared states relaxed and with the full k-points, this state lies 8.3 meV per Cu below parallel spins. The list leaves out further states, from −4.6 up."]}}